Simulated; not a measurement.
{"formula": "LaSc2Cu", "space_group": "P4/mmm", "property": "electric field gradients and quadrupole couplings", "method": {"name": "r²SCAN", "program": "dft", "known_error": "In our tests on 74 crystals, 83 quadrupole couplings of various elements lay typically 10% from the measured ones, and within 25% four times in five, though small ones can be far off."}, "notes": ["The gradients are for atoms at rest. Vzz is the tensor's principal value of largest size. A coupling is the size of eQVzz/h, for the isotope's tabulated quadrupole moment Q (Stone, IAEA, INDC(NDS)-0833, 2021)."], "caution": "Some of these results are doubtful; see the notes after them.", "values": {"sites": {"La": {"Vzz_1e21_V_per_m2": -17.5, "asymmetry": 0.0, "isotope": "139La", "quadrupole_coupling_size_MHz": 87.0, "highest_NQR_line_MHz": 18.6}, "Sc": {"Vzz_1e21_V_per_m2": 0.28, "asymmetry": 0.0, "isotope": "45Sc", "quadrupole_coupling_size_MHz": 1.46, "highest_NQR_line_MHz": 0.314}, "Cu": {"Vzz_1e21_V_per_m2": 0.54, "asymmetry": 0.0, "Vzz_axis": "along c", "isotope": "63Cu", "quadrupole_coupling_size_MHz": 2.89, "highest_NQR_line_MHz": 1.45}}}, "structure": {"cell": {"a": 3.313, "c": 8.651}, "sites": [["La", "1a", 0, 0, 0], ["Sc", "2h", 0.5, 0.5, 0.3215], ["Cu", "1b", 0, 0, 0.5]], "relaxed_in": "r²SCAN", "starting_structure": "a calculated one from the Alexandria database"}, "ground_state": {"method": "r²SCAN", "program": "dft", "energy_above_hull_meV_per_atom": 97, "magnetic_order": "none"}, "notes_on_the_results": {"notes": ["By Löwdin's projections, Cu's d orbitals hold 9.68 electrons, and dxy + dx²−y² − (dxz + dyz)/2 − dz² is 0.00, with z along the axis of Vzz. These counts move charge from anions to cations, so they compare only between sites with like neighbours, and to about 0.03 electron. A positive imbalance makes Vzz more positive, but uneven p orbitals, which aren't counted, often outweigh it.", "At La and Sc, a coarser mesh of k-points may change the gradient by up to a quarter, or by 0.04 × 10²¹ V/m² where it is small."]}, "run_times": {"this_property": ["r²SCAN single point with electric field gradients (4 atoms, 10,368 k-points): 29 s on 16 vCPUs (Intel Xeon).", "r²SCAN single point with electric field gradients (4 atoms, 4,056 k-points): 58 s on 4 vCPUs (Intel Xeon).", "r²SCAN single point (4 atoms, 2,250 k-points): 46 s on 4 vCPUs (Intel Xeon).", "Together these used 15 vCPU-minutes."]}}